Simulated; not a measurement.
{"formula": "Sr2Zn3In6", "space_group": "P-62m", "property": "plasma frequency and Fermi velocity", "method": {"name": "r²SCAN", "program": "The DFT code and BoltzTraP2 26.3.1", "known_error": "In our tests on 28 metals, its plasma frequencies missed the measured ones by 13% in the median and were mostly too high, most of all in the magnets Fe and FeSn, at 1.7 and 2.6 times the measured."}, "notes": ["BoltzTraP2 interpolated the bands from 80 irreducible k-points. The sums over the Fermi surface are at 300 K, without spin–orbit coupling. The plasma frequency is Drude's, unscreened. All electrons are taken to have one mean free path λ, which isn't calculated. Correlations that make electrons heavier are left out."], "structure": {"cell": {"a": 8.361, "c": 4.6}, "sites": [["Sr", "2c", "1/3", "2/3", 0], ["Zn", "3g", 0.3664, 0, 0.5], ["In", "3f", 0.2027, 0, 0], ["In", "3g", 0.6874, 0, 0.5]], "relaxed_in": "r²SCAN", "starting_structure": "a calculated one from the Alexandria database"}, "values": {"plasma_frequency_eV": 3.31, "rms_fermi_velocity_1e5_m_per_s": 6.08, "resistivity_times_mean_free_path_1e-16_ohm_m2": 29.5, "lowest_plasma_frequency_eV": 2.8, "highest_plasma_frequency_eV": 4.14, "resistivity_times_mean_free_path_along_best_axis_1e-16_ohm_m2": 17.7, "resistivity_times_mean_free_path_along_worst_axis_1e-16_ohm_m2": 44.5}, "ground_state": {"method": "r²SCAN", "program": "dft", "energy_above_hull_meV_per_atom": 37, "magnetic_order": "none"}, "notes_on_the_results": {"notes": ["The plasma frequency is 2.80 eV in the ab plane and 4.14 along c, with a root mean square of 3.31. On their own k-mesh, these sums have 0.29 states per eV and atom at the Fermi level.", "The resistivity times λ is 44.5 × 10⁻¹⁶ Ω m² in the ab plane and 17.7 along c, with a harmonic mean of 29.5."]}, "run_times": {"this_property": ["r²SCAN single point with band energies (11 atoms, 225 k-points, bands at 42 k-points): 28 s on 4 vCPUs (AMD EPYC).", "r²SCAN single point with band energies, 2 runs (11 atoms, 225 k-points): 14 s (bands at 80 k-points) and 34 s (bands at 320 k-points) on 16 vCPUs (AMD EPYC).", "BoltzTraP2, band interpolation and Boltzmann transport, 2 runs (11 atoms, 6 bands): 5 s (42 irreducible k-points) and 5 s (80 irreducible k-points) on 4 vCPUs (AMD EPYC).", "Together these used 15 vCPU-minutes."]}}